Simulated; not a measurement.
{"formula": "CrRh4Ge2", "space_group": "R-3m", "property": "magnetic ground state among collinear orders", "method": {"name": "r²SCAN", "program": "dft", "known_error": "On metals of V to Ni other than oxides and halides in our tests, it told rightly whether a magnet has a net moment or is an antiferromagnet in 82 of 96, made strong magnets' net moments 14% too large on average, and gave moments to 13 of 22 that have no magnetic order. Its competing phases and elements may have used any of our builds. Put on one zero, their energies agreed within 0.13 meV per atom in nine of ten, but about one magnetic run in fifty ended in another state."}, "notes": ["The moments are spins alone, and a site's is that within a sphere whose radius is about 0.4 of its atom's shortest bond.", "r²SCAN puts the magnetic metals Cr, Fe and Co too low in energy beside many of their compounds, so one that has been made can seem unstable, most of all where that element is among its competing phases.", "Plain r²SCAN's moments in the antiferromagnetic metals that we tested were about right where the measured ones are large, but 1 to 2 μB too high where those are about 2 μB or less. Plain r²SCAN also gives moments, small or large, to many metals that have no magnetic order."], "caution": "Some of these results are doubtful; see the notes after them.", "structure": {"cell": {"a": 4.153, "c": 20.413}, "sites": [["Cr", "3a", 0, 0, 0], ["Rh", "6c", 0, 0, 0.1246], ["Rh", "6c", 0, 0, 0.3741], ["Ge", "6c", 0, 0, 0.2458]], "relaxed_in": "r²SCAN", "starting_structure": "a calculated one from the Alexandria database"}, "values": {"magnetic_order": "antiferromagnetic", "kind_of_order_is_decided_in_this_method": true, "net_moment_μB_per_formula_unit": 0.0, "site_moments_μB": {"Cr": [2.69, -2.69]}, "list_of_orders": [{"order": "the ground state's order (spins opposed in 2/3 of the Cr–Cr pairs at 4.15 Å, 1/3 at 7.20 Å and 2/3 at 7.21 Å)", "energy_meV_per_magnetic_atom": -62}, {"order": "spins opposed in 2/3 of the Cr–Cr pairs at 4.15 Å, 2/3 at 7.20 Å and 1/3 at 7.21 Å", "energy_meV_per_magnetic_atom": -53}, {"order": "spins opposed in 2/3 of the Cr–Cr pairs at 4.15 Å, 2/3 at 7.20 Å and 2/3 at 7.21 Å", "energy_meV_per_magnetic_atom": -40}, {"order": "spins opposed in none of the Cr–Cr pairs at 4.15 Å, none at 7.20 Å and all at 7.21 Å", "energy_meV_per_magnetic_atom": -30}, {"order": "parallel spins", "energy_meV_per_magnetic_atom": 0}]}, "ground_state": {"method": "r²SCAN", "program": "dft", "energy_above_hull_meV_per_atom": 21}, "notes_on_the_results": {"notes": ["By their coarse meshes of k-points, the list's energies can be several meV off.", "Spins are opposed in 2/3 of the Cr–Cr pairs at 4.15 Å.", "This is the lowest state found from six collinear starts. The list's distances and energies, per Cr, are from rougher runs with fewer k-points, on the structure relaxed from parallel spins. With the two compared states relaxed and with the full k-points, this state lies 63 meV per Cr below parallel spins. The list leaves out the state without moments, which lies at +1519.", "By our own fit to the orders' energies, the Cr–Cr pairs at 4.15 Å favour opposed spins, yet this order has 1/3 of them parallel. So a non-collinear order, which this search leaves out, is likely to be lower."]}}